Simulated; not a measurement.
{"property": "hyperfine couplings of a paramagnetic defect, as ESR and ENDOR would see them", "host": "β-Ga₂O₃", "formula": "Ga2O3", "defect": "Mo on a site of Ga", "symbol": "Mo_Ga", "charge": 0, "spin_S": "3/2", "lies_on": "site 2 of Ga's 2 kinds (6 O at a mean 2.00 Å in the crystal)", "method": "Every coupling is calculated by DFT, and not measured, in the plane-wave PAW program VASP 6.6.1 (a patched build), with the tensors as in Szász, Hornos, Marsman and Gali (Phys. Rev. B 88, 075202). Each is under its method's name: the screened hybrid HSE06; DD-PBE0, an unscreened hybrid with a share of 1/ε∞ = 0.265 of exact exchange (with ε∞ from r²SCAN in our DFT code); the meta-GGA r²SCAN; or the GGA PBEsol. With less exact exchange a trapped carrier tends to spread further. The cell has 170 sites, on r²SCAN's lattice from our DFT code, with one mean-value k-point, a cutoff of 405 eV and the PAW files Ga_d_GW, Mo_sv_GW and O. The starting structure and the spin came from an earlier search over sites, shapes and spins, in r²SCAN and HSE06 in our DFT code. HSE06 relaxed it at that spin, aiming at forces under 0.05 eV/Å. Each method was then made self-consistent at that one structure and spin, from HSE06's orbitals. To show the one k-point's error, which is probably smaller in the hybrids, PBEsol was also run on a 2×2×2 Monkhorst–Pack mesh. The contact term includes VASP's perturbative term for the core's polarisation at Mo and O, which VASP finds with a GGA's potential in every method. It leaves out the frozen core's polarisation at Ga. No zero-field splitting is given, since this method can't give one for spins on heavier atoms or on separate anions. The calculation is scalar-relativistic, with no spin–orbit coupling, and so has no g shift and no orbital term. It has no vibrations either. Nuclear spins, moments and abundances are from EasySpin's table, after Stone (IAEA INDC(NDS)-0658 and 0650).", "lab_check": "For transition-metal guests' own nuclei, the method missed its check against 28 measured couplings: HSE06's median error in a coupling's size was 39%, with 8 within 30%. DD-PBE0's was 39%, r²SCAN's 51% and PBEsol's 48%. Even the 16 d³ and d⁵ ions of V to Fe, which have little orbital moment, were all too small in size in HSE06, by 30 to 57%. The 5 d⁷ and d⁸ ions of Co, Ni and Cu, whose orbital term is left out, were all too large, by 15 to 216%. For nuclei other than transition-metal guests' own, the method passed its check against 73 measured couplings of 45 centres: HSE06's median error in a coupling's size was 7%, with 65 within 30%. DD-PBE0's was 7%, r²SCAN's 10% and PBEsol's 19%. HSE06's median error in 16 measured quadrupole couplings' sizes was 8%, and 58 of 71 centres had the point group of their source's model. Signs weren't checked, and many of the measured values were read from abstracts or from others' tables. Another 8 measured centres have no finished calculation.", "known_error": "In tests in HSE06 on a few centres, the largest coupling of the atom with the most spin changed by up to 7% in a cell twice as large (5 centres, in SiC, AlN, Si₃N₄ and HfO₂), by up to 3% with a higher cutoff and finer grids (9 centres), and by under 1% when relaxed further (10). In the first two of those tests, weaker couplings changed by up to 11% and 6%. All of those were at the Γ point. For five more centres in smaller cells of InGaZnO₄, In₂O₃ and ZnO, three of them at a mean-value point, the higher cutoff and finer grids changed none by over 4%. In narrower gaps the spin reaches further, and the errors are larger: for Se⁺ in Si, in PBEsol, 512 sites on a mesh changed the nearest Si's coupling by about 20%, and a weaker one by over a factor of two. Each PAW file was tested on a few small radicals or free ions, against all-electron X2C in PySCF in the same functional, with the coupling's operator by our own code. Each isotope below has VASP's error in a for the worst test with s-like spin, and for the worst with pure p or d spin, whose a comes from polarisation alone, where there was such a test. Those errors are percentages of the all-electron HSE06 value, and a positive one lies on the side away from zero. With p or d spin, much of r²SCAN's and PBEsol's difference from HSE06 in a is this error in the core's treatment, so b and the atoms' spins compare the functionals more fairly. The field gradients weren't tested in that way. Quadrupole couplings of B, Zn, Ga, Ge and In may be somewhat off. Searching 61 defects again, with three times the random moves, found a lower state at 7 of their 183 stable charges (4%).", "definitions": "Couplings are for H = S·A·I, with the state's whole spin S, and include the sign of the isotope's magnetic moment. The isotropic part a is the contact term. The axial part b is half of the dipolar principal value of largest size, so an axial tensor has a + 2b along its axis and a − b across it. At g = 2, 28.0 MHz splits a line by 1 mT. Vzz is the electric field gradient's principal value of largest size, and η is |Vxx − Vyy|/|Vzz|. In the methods other than HSE06, b and Vzz are from the principal values whose axes lie nearest to HSE06's. An atom's spin is the net spin, in electrons, of all the space that is nearer to it than to any other atom, so a vacancy's is shared among its neighbours. The parts by angular momentum are those within its PAW sphere, which misses much of a diffuse orbital and can take in some of a neighbour's. Places are in Å from the defect's middle. They and the axes are in the Cartesian frame of the primitive cell below. A small v is a vacancy.", "notes": ["Spin lies in the d shell of Mo. Except in high-spin d⁵ and octahedral d³, the missing orbital term can change its couplings by up to a factor of three, or even their sign."], "structure_in_HSE06": {"in_words": "One Mo lies on a 6-fold site of Ga, with 6 O at 2.06 to 2.13 Å.", "atoms_as_element_x_y_z_spin": ["Mo 0.00 0.00 0.00 2.45", "O -2.02 0.00 -0.44 0.09", "O 0.36 -1.62 -1.24 0.08", "O 0.36 1.62 -1.24 0.08", "O 1.98 0.00 0.69 0.06", "O -0.15 1.60 1.40 0.06", "O -0.15 -1.60 1.40 0.06"]}, "spin_on_all_atoms_by_element": {"HSE06": {"Ga": 0.06, "Mo": 2.45, "O": 0.48}, "DD-PBE0": {"Ga": 0.06, "Mo": 2.46, "O": 0.48}, "r²SCAN": {"Ga": 0.08, "Mo": 2.42, "O": 0.51}, "PBEsol": {"Ga": 0.12, "Mo": 2.31, "O": 0.58}, "PBEsol on the mesh": {"Ga": 0.12, "Mo": 2.3, "O": 0.58}}, "isotopes": {"⁹⁵Mo": {"I": "5/2", "γ/2π_MHz/T": -2.788, "Q_barn": -0.022, "natural_abundance_percent": 15.92, "tests_on_radicals": {"with pure d spin": {"all_electron_a_in_HSE06_MHz": 182, "VASP's_error_percent": {"HSE06": -7, "r²SCAN": -14, "PBEsol": -7}}}}, "⁶⁹Ga": {"I": "3/2", "γ/2π_MHz/T": 10.248, "Q_barn": 0.171, "natural_abundance_percent": 60.108, "tests_on_radicals": {"with s-like spin": {"all_electron_a_in_HSE06_MHz": 1783, "VASP's_error_percent": {"HSE06": -1, "r²SCAN": -3, "PBEsol": 0}}, "with pure p spin": {"all_electron_a_in_HSE06_MHz": -310, "VASP's_error_percent": {"HSE06": 22, "r²SCAN": 31, "PBEsol": 5}}, "VASP's_error_in_b_in_HSE06_percent": -2}}, "¹⁷O": {"I": "5/2", "γ/2π_MHz/T": -5.774, "Q_barn": -0.0256, "natural_abundance_percent": 0.038, "tests_on_radicals": {"with s-like spin": {"all_electron_a_in_HSE06_MHz": -275, "VASP's_error_percent": {"HSE06": 3, "r²SCAN": 15, "PBEsol": 6}}, "with pure p spin": {"all_electron_a_in_HSE06_MHz": -58.8, "VASP's_error_percent": {"HSE06": 5, "r²SCAN": 69, "PBEsol": 19}}, "VASP's_error_in_b_in_HSE06_percent": 2}}}, "about_the_shells": "No symmetry was imposed on the runs. The approximate point group has those of the crystal's operations that keep the nearby atoms within 0.07 Å (0.2 Å in a flexible network, if its bonds match), and the main spins and their couplings within 15%, in HSE06 or on a mesh if one was run. Spins and tensors are averaged over it, since the supercell and its k-point often have less symmetry than the defect. Where they split like nuclei by more than that, the group found is too low. A shell is the nuclei of one element that lie about as far from the defect's middle and whose principal values match within about 5% of the largest, by symmetry or by chance. Its values are their mean, and its place, neighbours and axis are those of one of them. Only the defect's own atoms, those with the most spin and the most strongly coupled are given, and none that lies nearly as close to the defect's image in the next cell. The values are for one frozen structure, whose spin can be gathered on fewer atoms than ESR finds. A real centre that hops or tunnels between like distortions shows their average, and one on another of the host's sites may differ.", "approximate_point_group": "Cs", "shells": [{"nucleus": "⁹⁵Mo", "count": 1, "role": "the defect's own and the one with the most spin in HSE06", "place_Å": "0.00 0.00 0.00", "neighbours": "6 O at 2.06 to 2.13 Å", "spin_on_each_atom": {"HSE06": 2.453, "DD-PBE0": 2.457, "r²SCAN": 2.417, "PBEsol": 2.307, "PBEsol on the mesh": 2.299}, "spin_in_its_sphere_in_HSE06": {"s": 0.01, "p": -0.003, "d": 2.192, "f": 0.002}, "isotropic_a_MHz": {"HSE06": 88.4, "DD-PBE0": 93.2, "r²SCAN": 85.0, "PBEsol": 56.7, "PBEsol on the mesh": 56.7}, "core's_part_of_a_in_HSE06_MHz": 16.9, "axial_b_MHz": {"HSE06": 1.15, "DD-PBE0": 1.13, "r²SCAN": 0.93, "PBEsol": 1.06, "PBEsol on the mesh": 0.96}, "principal_values_in_HSE06_MHz": [90.7, 88.1, 86.5], "axis_of_b_in_HSE06": "0.00 1.00 0.00", "quadrupole_coupling_eQVzz/h_MHz": {"HSE06": -2.53, "DD-PBE0": -2.55, "r²SCAN": -2.51, "PBEsol": -2.43, "PBEsol on the mesh": -2.42}, "η_in_HSE06": 0.29}, {"nucleus": "⁶⁹Ga", "count": 2, "place_Å": "0.00 -3.09 -0.04", "from_the_nearest_atom_with_the_most_spin_Å": 3.09, "neighbours": "6 O at 1.93 to 2.08 Å", "spin_on_each_atom": {"HSE06": 0.008, "DD-PBE0": 0.008, "r²SCAN": 0.01, "PBEsol": 0.013, "PBEsol on the mesh": 0.013}, "spin_in_its_sphere_in_HSE06": {"s": 0.007, "p": 0.002, "d": 0.001}, "isotropic_a_MHz": {"HSE06": 48.3, "DD-PBE0": 47.2, "r²SCAN": 60.4, "PBEsol": 79.9, "PBEsol on the mesh": 77.9}, "axial_b_MHz": {"HSE06": 0.85, "DD-PBE0": 0.85, "r²SCAN": 0.81, "PBEsol": 0.88, "PBEsol on the mesh": 0.88}, "principal_values_in_HSE06_MHz": [50.0, 47.5, 47.3], "axis_of_b_in_HSE06": "0.05 1.00 -0.03", "quadrupole_coupling_eQVzz/h_MHz": {"HSE06": -7.3, "DD-PBE0": -7.36, "r²SCAN": -6.76, "PBEsol": -6.34, "PBEsol on the mesh": -6.34}, "η_in_HSE06": 0.84}, {"nucleus": "⁶⁹Ga", "count": 2, "place_Å": "1.75 1.54 2.07", "from_the_nearest_atom_with_the_most_spin_Å": 3.12, "neighbours": "6 O at 1.93 to 2.09 Å", "spin_on_each_atom": {"HSE06": 0.006, "DD-PBE0": 0.006, "r²SCAN": 0.007, "PBEsol": 0.011, "PBEsol on the mesh": 0.01}, "spin_in_its_sphere_in_HSE06": {"s": 0.005, "p": 0.001}, "isotropic_a_MHz": {"HSE06": 34.2, "DD-PBE0": 33.4, "r²SCAN": 44.1, "PBEsol": 64.2, "PBEsol on the mesh": 60.7}, "axial_b_MHz": {"HSE06": 0.78, "DD-PBE0": 0.78, "r²SCAN": 0.74, "PBEsol": 0.82, "PBEsol on the mesh": 0.82}, "principal_values_in_HSE06_MHz": [35.8, 33.5, 33.4], "axis_of_b_in_HSE06": "0.55 0.45 0.70", "quadrupole_coupling_eQVzz/h_MHz": {"HSE06": 12.0, "DD-PBE0": 12.1, "r²SCAN": 11.6, "PBEsol": 11.5, "PBEsol on the mesh": 11.5}, "η_in_HSE06": 0.23}, {"nucleus": "⁶⁹Ga", "count": 2, "place_Å": "-0.12 -1.54 -2.99", "from_the_nearest_atom_with_the_most_spin_Å": 3.37, "neighbours": "4 O at 1.82 to 1.86 Å", "spin_on_each_atom": {"HSE06": 0.005, "DD-PBE0": 0.005, "r²SCAN": 0.006, "PBEsol": 0.008, "PBEsol on the mesh": 0.008}, "spin_in_its_sphere_in_HSE06": {"s": 0.003, "p": 0.003, "d": 0.001}, "isotropic_a_MHz": {"HSE06": 21.0, "DD-PBE0": 20.6, "r²SCAN": 26.0, "PBEsol": 32.0, "PBEsol on the mesh": 33.3}, "axial_b_MHz": {"HSE06": 0.9, "DD-PBE0": 0.9, "r²SCAN": 0.91, "PBEsol": 0.95, "PBEsol on the mesh": 0.95}, "principal_values_in_HSE06_MHz": [22.8, 20.1, 20.1], "axis_of_b_in_HSE06": "0.16 0.04 0.99", "quadrupole_coupling_eQVzz/h_MHz": {"HSE06": 14.4, "DD-PBE0": 14.4, "r²SCAN": 14.1, "PBEsol": 14.2, "PBEsol on the mesh": 14.1}, "η_in_HSE06": 0.82}, {"nucleus": "⁶⁹Ga", "count": 2, "place_Å": "-2.95 -1.54 -0.68", "from_the_nearest_atom_with_the_most_spin_Å": 3.4, "neighbours": "4 O at 1.82 to 1.86 Å", "spin_on_each_atom": {"HSE06": 0.004, "DD-PBE0": 0.004, "r²SCAN": 0.005, "PBEsol": 0.007, "PBEsol on the mesh": 0.007}, "spin_in_its_sphere_in_HSE06": {"s": 0.003, "p": 0.002, "d": 0.001}, "isotropic_a_MHz": {"HSE06": 17.9, "DD-PBE0": 17.5, "r²SCAN": 22.9, "PBEsol": 29.3, "PBEsol on the mesh": 29.5}, "axial_b_MHz": {"HSE06": 0.91, "DD-PBE0": 0.92, "r²SCAN": 0.92, "PBEsol": 0.94, "PBEsol on the mesh": 0.94}, "principal_values_in_HSE06_MHz": [19.8, 17.1, 16.9], "axis_of_b_in_HSE06": "0.68 0.72 0.14", "quadrupole_coupling_eQVzz/h_MHz": {"HSE06": 18.5, "DD-PBE0": 18.6, "r²SCAN": 18.2, "PBEsol": 18.4, "PBEsol on the mesh": 18.3}, "η_in_HSE06": 0.58}, {"nucleus": "⁶⁹Ga", "count": 1, "place_Å": "3.27 0.00 -0.66", "from_the_nearest_atom_with_the_most_spin_Å": 3.33, "neighbours": "4 O at 1.83 to 1.86 Å", "spin_on_each_atom": {"HSE06": 0.005, "DD-PBE0": 0.004, "r²SCAN": 0.005, "PBEsol": 0.006, "PBEsol on the mesh": 0.006}, "spin_in_its_sphere_in_HSE06": {"s": 0.002, "p": 0.002, "d": 0.001}, "isotropic_a_MHz": {"HSE06": 15.2, "DD-PBE0": 14.8, "r²SCAN": 18.6, "PBEsol": 16.5, "PBEsol on the mesh": 17.9}, "axial_b_MHz": {"HSE06": 0.77, "DD-PBE0": 0.77, "r²SCAN": 0.76, "PBEsol": 0.74, "PBEsol on the mesh": 0.73}, "principal_values_in_HSE06_MHz": [16.7, 14.6, 14.2], "axis_of_b_in_HSE06": "0.79 0.00 -0.61", "quadrupole_coupling_eQVzz/h_MHz": {"HSE06": 18.4, "DD-PBE0": 18.4, "r²SCAN": 18.0, "PBEsol": 18.3, "PBEsol on the mesh": 18.3}, "η_in_HSE06": 0.45}, {"nucleus": "⁶⁹Ga", "count": 2, "place_Å": "-1.51 1.53 2.68", "from_the_nearest_atom_with_the_most_spin_Å": 3.43, "neighbours": "4 O at 1.83 to 1.87 Å", "spin_on_each_atom": {"HSE06": 0.003, "DD-PBE0": 0.003, "r²SCAN": 0.004, "PBEsol": 0.004, "PBEsol on the mesh": 0.004}, "spin_in_its_sphere_in_HSE06": {"s": 0.002, "p": 0.002}, "isotropic_a_MHz": {"HSE06": 13.4, "DD-PBE0": 13.1, "r²SCAN": 15.9, "PBEsol": 15.2, "PBEsol on the mesh": 16.7}, "axial_b_MHz": {"HSE06": 0.69, "DD-PBE0": 0.69, "r²SCAN": 0.68, "PBEsol": 0.68, "PBEsol on the mesh": 0.68}, "principal_values_in_HSE06_MHz": [14.8, 12.8, 12.6], "axis_of_b_in_HSE06": "-0.65 0.14 0.74", "quadrupole_coupling_eQVzz/h_MHz": {"HSE06": 15.1, "DD-PBE0": 15.1, "r²SCAN": 14.8, "PBEsol": 14.9, "PBEsol on the mesh": 15.0}, "η_in_HSE06": 0.68}, {"nucleus": "¹⁷O", "count": 1, "place_Å": "-2.02 0.00 -0.44", "from_the_nearest_atom_with_the_most_spin_Å": 2.06, "neighbours": "2 Ga at 1.82 Å and 1 Mo at 2.06 Å", "spin_on_each_atom": {"HSE06": 0.093, "DD-PBE0": 0.092, "r²SCAN": 0.096, "PBEsol": 0.102, "PBEsol on the mesh": 0.101}, "spin_in_its_sphere_in_HSE06": {"s": -0.001, "p": 0.027}, "isotropic_a_MHz": {"HSE06": 1.75, "DD-PBE0": 1.66, "r²SCAN": -2.28, "PBEsol": 1.43, "PBEsol on the mesh": 1.42}, "core's_part_of_a_in_HSE06_MHz": 1.82, "axial_b_MHz": {"HSE06": -1.76, "DD-PBE0": -1.74, "r²SCAN": -1.8, "PBEsol": -1.92, "PBEsol on the mesh": -1.87}, "principal_values_in_HSE06_MHz": [4.81, 2.21, -1.76], "axis_of_b_in_HSE06": "-0.11 0.00 0.99", "quadrupole_coupling_eQVzz/h_MHz": {"HSE06": 6.06, "DD-PBE0": 6.04, "r²SCAN": 5.87, "PBEsol": 5.8, "PBEsol on the mesh": 5.79}, "η_in_HSE06": 0.3}], "agreement_between_methods": {"about": "Each is against HSE06. The overlap is 1 − Σ|s − s′|/Σ(|s| + |s′|) over all atoms, and is 1 where their spins are the same. The counts and the mean are over the shells above that have a principal value of 5 MHz or more in HSE06, and the mean is of the changes' sizes, in the principal value whose axis lies nearest to that of HSE06's largest. DD-PBE0 has nearly HSE06's share of exact exchange in this host, so their agreement is little test.", "DD-PBE0": {"overlap_of_the_atoms'_spins": 1.0, "shells_with_the_same_sign_of_a": "7 of 7", "same_strongest_shell": true, "mean_change_in_the_largest_principal_value_percent": 3}, "r²SCAN": {"overlap_of_the_atoms'_spins": 0.99, "shells_with_the_same_sign_of_a": "7 of 7", "same_strongest_shell": true, "mean_change_in_the_largest_principal_value_percent": 20}, "PBEsol": {"overlap_of_the_atoms'_spins": 0.95, "shells_with_the_same_sign_of_a": "7 of 7", "same_strongest_shell": false, "mean_change_in_the_largest_principal_value_percent": 44}}, "host_crystal": {"space_group": "C2/m", "primitive_cell_Å": ["0.0000 3.0398 0.0000", "-1.3888 0.0000 5.6410", "6.1283 -1.5199 0.0022"], "supercell_matrix": [[-2, -2, -1], [-4, 1, 0], [1, -1, -2]], "nearest_image_Å": 12.6}, "run_times": ["a rough start in PBEsol or PBEsol+U, an HSE06 relaxation, and the couplings in HSE06 and then in the three other methods, and in PBEsol on a mesh, in VASP (170 atoms): 34,123 s on 32 vCPUs (Intel Xeon)."]}